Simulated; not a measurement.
{"formula": "W3MoAl", "space_group": "C2/m", "property": "relaxed structure and formation energy", "method": {"name": "r²SCAN", "program": "our DFT code", "known_error": "On alloys and other crystals with few anions or none in our tests, it missed measured formation enthalpies by 0.05 eV per atom and volumes by 1.5% on average. Its competing phases and elements may have used any of our builds. Put on one zero, their energies agreed within 0.13 meV per atom in nine of ten, but about one magnetic run in fifty ended in another state."}, "notes": ["A learned potential took the relaxation's first steps, and DFT finished it. No distortion of lower symmetry was looked for, except any that an order of spins or orbitals brings, so the crystal may be unstable against one.", "The values with spin–orbit coupling rest on a further run, with no atom moved. All the others leave it out. In our tests on six compounds, our DFT code and VASP differed by 0.01 eV per atom on average in the coupling's effect on the formation energy.", "The hull is built from a list of measured and predicted phases of these elements, in the same method. Most of those were relaxed by a learned potential and then loosely by DFT, which in a few left the potential's cell as it was.", "In our tests the cohesive energies of 22 transition metals missed by 0.4 eV per atom on average, and a compound carries its elements' errors in proportion.", "The states at the Fermi level are averaged over about 0.1 eV.", "A label such as W1 counts that element's sites, in the structure's order.", "The formation energy is relative to bcc W, bcc Mo and fcc Al.", "Our list of phases has no other structure of this formula, so none was compared."], "structure": {"cell": {"a": 9.913, "b": 3.174, "c": 9.914, "beta": 90.18}, "sites": [["W", "4i", 0.0432, 0, 0.1517], ["W", "4i", 0.1506, 0, 0.4579], ["W", "4i", 0.3492, 0, 0.0422], ["Mo", "4i", 0.4578, 0, 0.3483], ["Al", "4i", 0.2489, 0, 0.7493]], "relaxed_in": "r²SCAN", "before_relaxation": {"source": "a calculated one from the Alexandria database", "space_group": "C2/m", "cell": {"a": 9.964, "b": 3.188, "c": 9.969, "beta": 90.27}, "sites": [["W", "4i", 0.0438, 0, 0.1515], ["W", "4i", 0.1506, 0, 0.4572], ["W", "4i", 0.3492, 0, 0.0431], ["Mo", "4i", 0.4573, 0, 0.3484], ["Al", "4i", 0.2488, 0, 0.7491]]}}, "values": {"formation_energy_eV_per_atom": -0.034, "energy_above_hull_meV_per_atom": 93, "cohesive_energy_eV_per_atom": 6.66, "band_gap_eV": 0.0, "states_at_fermi_level_per_eV_per_atom": 0.48, "unenhanced_sommerfeld_coefficient_mJ_per_K2_per_mol_of_atoms": 1.13, "density_g_per_cm3": 14.36, "volume_Å3_per_atom": 15.6, "magnetic_order": "none", "formation_energy_with_spin_orbit_eV_per_atom": -0.024, "band_gap_with_spin_orbit_eV": 0.0, "states_at_fermi_level_with_spin_orbit_per_eV_per_atom": 0.5, "dimensions_of_bonding": 3, "is_polar": false, "nearest_neighbours_Å": {"W–Mo": 2.65, "W–W": 2.66, "Mo–Al": 2.76}, "neighbours": {"W1": "2 Mo at 2.65 Å, 9 W (4 at 2.71 to 2.72 and 5 at 3.12 to 3.22 Å) and 3 Al (2 at 2.78 and 1 at 3.06 Å)", "W2": "6 W (2 at 2.66 and 4 at 3.10 to 3.21 Å), 5 Mo (2 at 2.71, 2 at 2.72 and 1 at 3.24 Å) and 3 Al (2 at 2.78 and 1 at 3.05 Å)", "W3": "10 W (6 at 2.66 to 2.72 and 4 at 3.11 to 3.22 Å), 3 Al (2 at 2.78 and 1 at 3.07 Å) and 1 Mo at 3.22 Å", "Mo": "8 W (6 at 2.65 to 2.72 and 2 at 3.22 to 3.24 Å), 3 Al (2 at 2.76 and 1 at 3.07 Å) and 3 Mo (1 at 3.12 and 2 at 3.17 Å)", "Al": "3 Mo (2 at 2.76 and 1 at 3.07 Å), 9 W at 2.78 to 3.07 Å and 2 Al at 3.17 Å"}, "lowest_mixture_of_other_formulas": [{"formula": "W", "share_of_atoms": 0.6}, {"formula": "Mo3Al8", "space_group": "C2/m", "share_of_atoms": 0.209, "formation_energy_eV_per_atom": -0.372, "structure_is_from": "the Materials Project"}, {"formula": "Mo3Al", "space_group": "Pm-3n", "share_of_atoms": 0.191, "formation_energy_eV_per_atom": -0.257, "structure_is_from": "the Materials Project"}], "energy_above_that_mixture_meV_per_atom": 93}, "notes_on_the_results": {"notes": ["No lower state came from starting with parallel or opposed spins."]}, "run_times": {"relaxation_and_ground_state": ["The learned potential PET-MAD, first guess at the structure, which DFT may not use (10 atoms): 11 s on 4 vCPUs (AMD EPYC).", "Our DFT code, r²SCAN single point, 4 runs (10 atoms): from 17 s (225 k-points, light settings) to 21 s (80 k-points, spin-polarised) on 4 vCPUs (Intel Xeon), summing to 72 s.", "Our DFT code, r²SCAN single point, 9 runs: from 7 s (10 atoms, 225 k-points, spin-polarised, light settings) to 45 s (20 atoms, 120 k-points, spin-polarised, light settings) on 16 vCPUs (Intel Xeon), summing to 3.1 min.", "Our DFT code, r²SCAN relaxation, 2 runs (10 atoms): 11 s (288 k-points, 6 steps) and 23 s (576 k-points, 5 steps) on 16 vCPUs (Intel Xeon).", "Our DFT code, r²SCAN single point with band energies (10 atoms, 288 k-points, bands at 424 k-points): 20 s on 16 vCPUs (Intel Xeon).", "Our DFT code, r²SCAN single point with density of states (10 atoms, 108 k-points, 864-point k-mesh for the density of states): 12 s on 16 vCPUs (Intel Xeon).", "Our DFT code, r²SCAN+SOC single point with density of states (10 atoms, 108 k-points, 864-point k-mesh for the density of states): 61 s on 16 vCPUs (Intel Xeon).", "Together these used 90 vCPU-minutes."]}}